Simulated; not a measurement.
{"title": "Infrared bands before and after a step. Ligand exchange on a hydrogen-ended face, on Si(110), with one H on each top Si atom: MoO₂Cl₂ binds at Si–H and loses Cl as HCl", "sort": "ligand exchange on a hydrogen-ended face", "process": "Steps of this sort occur in a precursor's half-cycle of atomic layer deposition. These molecules and this surface are one of many combinations that were calculated for comparison, and need not be a working process.", "equation": "Si–H* + MoO₂Cl₂ → Si–MoO₂Cl* + HCl", "notation": "A star marks what is bound to the surface.", "surface": "Si(110), with one H on each top Si atom", "molecules": ["MoO₂Cl₂, dichlorodioxomolybdenum", "HCl, hydrogen chloride"], "series": [{"series": "on several surfaces: MoO₂Cl₂ binds at X–H and loses Cl as HCl", "what_changes": "the surface", "here": "Si(110), with one H on each top Si atom"}], "method": {"structures": "The slab was cut from the bulk crystal, with 5 atomic layers and an H-capped back. The lowest layer and its H are held. The cell has r²SCAN+rVV10's own lattice constants. A learned potential (or in a few steps a rule) proposed the step's product, and r²SCAN+rVV10 in our DFT code relaxed it and the surface before the step. Lower forms may exist. The periodic cell is 11.53 by 10.87 Å at 90°, with about 10 Å of vacuum along z. For this record each method relaxed all but the 24 held atoms again, in that same cell, by our quasi-Newton optimiser on VASP's forces, to 0.015 eV/Å unless a doubt says otherwise.", "dft": "Plane-wave PAW DFT in VASP 6.6.1, with a cutoff of 520 eV, a 2×2 mesh of k-points shifted from Γ by 0.5 and 0.5 of a step, Gaussian smearing of 0.01 eV, a dipole correction, and no spin unless a note says so. A value is r²SCAN+rVV10's unless it names another method.", "vibrations": "Each method's force constants are from central differences of its forces, at ±0.03 Å, or ±0.015 Å for an H on C, N, O, F or another H. Only the atoms whose positions are listed move: the added and the reacting groups, some other groups whose bond to H the step stretches, shortens or turns, and some of the atoms that hold them. The others are held in place, and atoms that a translation of the slab relates share their constants.", "bands": "A band gathers nearby modes with one assignment, and gives their summed intensity and their mean wavenumber, weighted by the intensities of r²SCAN+rVV10's modes. Another method's modes, and those with every moving H replaced by D, are matched by overlap, and left out where that is poor. Modes under 300 cm⁻¹ aren't given, nor the slab's own, nor most that are dark because like groups move out of phase. A band's coupling is the kinetic energy that the held neighbours would have as free masses, as a share of its own. It's stated from 4%, where the band is less sure, and the band is left out from 8%, or from 30% for a ligand's own motion. Some that are given still lie among the slab's own phonons, and would mix with them.", "assignments": "Our code makes the assignments, by each bond's share of the potential energy and the bends' kinetic energies. Shares are rough for bends, and for bonds in a ring or a bridge, so a name with a share under half is unsure too. “On” lists a group's bonded neighbours, and a dash says nothing of a bond's order. Symmetric and antisymmetric compare a bridge's bonds to like atoms, and otherwise the like bonds of the atom that is named first. A skeletal bend changes the directions of the named atom's bonds to heavy atoms. Its share is scaled down above 1100 cm⁻¹, where such motion is mostly recoil. A force constant is the Cartesian one between the bond's two atoms, along the bond, and not a valence one.", "intensities": "An intensity is the usual double-harmonic one, per mole of cells, for only the named directions of the field. The normal one is from the slope of the whole cell's dipole, so it includes the slab's screening, and is that for a field in the vacuum. That slope is found from the forces in fields of ±0.1 V/Å. The in-plane one sums both directions, from PBEsol's Born charges by perturbation theory, with no dipole correction. These are rough on so few k-points, and what their sum misses zero by is taken off the slab's own heavy atoms. ", "anharmonicity": "“With anharmonicity” is an estimate for stretches of H, which takes each bond as a Morse oscillator whose exponent is from DFT's forces at ±0.06 Å, with one exponent for all of a carbon's H. It's rough for hydrogen-bonded groups."}, "known_errors": ["Against 31 measured bands of groups on semiconductors, r²SCAN+rVV10's wavenumbers (with anharmonicity for stretches of H, and otherwise harmonic) are a median 0.6% off, or 12 cm⁻¹, with 12 too high. 30 are within 6%, and the worst is 7% off. Of 23 differences of 20 cm⁻¹ or more between like bands, 23 have the right sign, and their median error is 30%. That passed our marks, which were a median of 2.5%, nine in ten within 6%, four signs in five, and differences to 50%.", "Intensities weren't checked on surfaces. In 21 measured bands of 8 small gases, r²SCAN+rVV10's are a median 18% off, and lie between 0.7 and 1.6 times the measured ones, which are themselves unsure by 10 to 20%.", "On 10 structures, letting one more shell of atoms move moved the bands above 1200 cm⁻¹ by a median of under 0.1% (at most 0.9%), and moved or split the lower ones by a median 0.7% (at most 7.4%). The former's intensities of over 10 km/mol changed by a median of under 1% (at most 87%).", "On 10 structures, a cutoff of 800 eV with finer grids (or on a metal a finer k-mesh and semicore shells) moved the bands above 1200 cm⁻¹ by a median 0.4% (at most 0.9%), and moved or split the lower ones by a median 0.2% (at most 2.1%). The former's intensities of over 10 km/mol changed by a median 3% (at most 25%).", "Wavenumbers are unscaled, and are for this one structure at rest, with its periodic images moving in phase. Overtones, Fermi resonances, line widths, temperature, other conformers and sites, and coupling to groups that are held are all left out."], "before_the_step": {"moving_atoms": "Si₅H₅", "modes_given": "15 of 30", "bands": [{"assignment": "Si–H stretch of SiH on three Si", "at": "Si50 Si52 Si58 Si59 Si60", "modes": 5, "harmonic_per_cm": {"r²SCAN+rVV10": 2142, "rev-vdW-DF2": 2069, "PBEsol": 2083}, "range_per_cm": [2140, 2151], "by_field_per_cm": {"normal": 2150, "in_plane": 2141}, "with_anharmonicity_per_cm": 2063, "harmonic_with_D_per_cm": 1540, "bond_Å": {"r²SCAN+rVV10": 1.495, "rev-vdW-DF2": 1.508, "PBEsol": 1.508}, "force_constant_eV_per_Å2": 15.8}, {"assignment": "bend of SiH on three Si", "at": "Si50 Si52 Si58 Si59 Si60", "modes": 10, "harmonic_per_cm": {"r²SCAN+rVV10": 626, "rev-vdW-DF2": 604, "PBEsol": 588}, "range_per_cm": [608, 647], "harmonic_with_D_per_cm": 467}], "agreement": "rev-vdW-DF2's wavenumbers lie a mean 3.5% below r²SCAN+rVV10's. PBEsol's wavenumbers lie a mean 4.4% below r²SCAN+rVV10's.", "positions_Å": "Si50 5.77 9.52 13.63; Si52 9.61 9.52 13.63; Si58 7.69 5.43 13.63; Si59 11.53 10.86 13.63; Si60 11.53 5.43 13.63; H74 5.77 8.65 14.84; H76 9.61 8.65 14.84; H82 7.69 6.30 14.84; H83 11.53 11.74 14.84; H84 11.53 6.30 14.84"}, "after_the_step": {"moving_atoms": "MoSi₅H₄O₂Cl", "modes_given": "15 of 39", "bands": [{"assignment": "Si–H stretch of SiH on three Si", "at": "Si50 Si58 Si59 Si60", "modes": 4, "harmonic_per_cm": {"r²SCAN+rVV10": 2170, "rev-vdW-DF2": 2094, "PBEsol": 2099}, "range_per_cm": [2166, 2186], "by_field_per_cm": {"normal": 2176, "in_plane": 2169}, "with_anharmonicity_per_cm": 2091, "harmonic_with_D_per_cm": 1560, "bond_Å": {"r²SCAN+rVV10": 1.49, "rev-vdW-DF2": 1.503, "PBEsol": 1.506}, "force_constant_eV_per_Å2": 16.2}, {"assignment": "symmetric Mo–O stretch of O on Mo", "at": "O86 O87", "modes": 1, "harmonic_per_cm": {"r²SCAN+rVV10": 1010, "rev-vdW-DF2": 977, "PBEsol": 991}, "harmonic_with_D_per_cm": 1010, "bond_Å": {"r²SCAN+rVV10": 1.685, "rev-vdW-DF2": 1.698, "PBEsol": 1.691}, "force_constant_eV_per_Å2": 48.9}, {"assignment": "antisymmetric Mo–O stretch of O on Mo", "at": "O86 O87", "modes": 1, "harmonic_per_cm": {"r²SCAN+rVV10": 976, "rev-vdW-DF2": 948, "PBEsol": 961}, "harmonic_with_D_per_cm": 976, "bond_Å": {"r²SCAN+rVV10": 1.685, "rev-vdW-DF2": 1.698, "PBEsol": 1.691}, "force_constant_eV_per_Å2": 48.9}, {"assignment": "bend of SiH on three Si", "at": "Si50 Si58 Si59 Si60", "modes": 8, "harmonic_per_cm": {"r²SCAN+rVV10": 628, "rev-vdW-DF2": 607, "PBEsol": 591}, "range_per_cm": [603, 652], "harmonic_with_D_per_cm": 470}, {"assignment": "Mo–Cl stretch of Cl on Mo", "at": "Cl88", "share_percent": 45, "mixed_with": "motion of the slab's own bonds (40%)", "modes": 1, "harmonic_per_cm": {"r²SCAN+rVV10": 447, "rev-vdW-DF2": 434, "PBEsol": 442}, "harmonic_with_D_per_cm": 443, "in_plane_intensity_km_per_mol": {"PBEsol": 1.6}, "bond_Å": {"r²SCAN+rVV10": 2.261, "rev-vdW-DF2": 2.268, "PBEsol": 2.254}, "force_constant_eV_per_Å2": 16.0}], "strongest_left_out_for_their_coupling": ["skeletal bend at Mo on Cl, two O and Si"], "agreement": "rev-vdW-DF2's wavenumbers lie a mean 3.2% below r²SCAN+rVV10's, and it agrees on the order of 2 of 2 pairs of bands 20 to 200 cm⁻¹ apart. PBEsol's wavenumbers lie a mean 2.7% below r²SCAN+rVV10's, and it agrees on the order of 2 of 2 pairs of bands 20 to 200 cm⁻¹ apart.", "positions_Å": "Si50 5.77 9.52 13.62; Si52 9.59 9.53 13.62; Si58 7.67 5.42 13.63; Si59 11.54 10.88 13.61; Si60 11.57 5.41 13.62; H74 5.78 8.65 14.84; H82 7.58 6.30 14.83; H83 11.52 11.77 14.81; H84 11.68 6.29 14.82; Mo85 9.58 8.71 16.06; O86 8.02 9.10 16.55; O87 9.74 7.03 16.07; Cl88 11.19 9.75 17.26"}, "difference_spectrum": {"about": "r²SCAN+rVV10's harmonic spectrum of the moving groups alone, after the step less before, for a field along the normal, with Gaussian lines 20 cm⁻¹ wide at half height. These are its largest peaks above 1080 cm⁻¹ that come from the bands given, each as the km/mol of one line of the same height. A band that only shifts makes a loss beside a gain, though one of the two can be too low or too weak to be listed. Gases aren't included. Nor are any groups that were held, whose intensities can change by as much or more, as an adsorbate screens or turns them.", "peaks": [{"per_cm": 2179, "mostly": "Si–H stretch of SiH on three Si"}, {"per_cm": 2150, "mostly": "Si–H stretch of SiH on three Si"}], "held_groups": "By PBEsol's forces in fields of ±0.1 V/Å, and with each bond as a local mode, the held bonds' stretches' summed normal intensity goes from 55 to 25 km/mol for 7 Si–H."}, "notes": ["In PBEsol's structure after the step, bonds point up to 48° away from their directions in r²SCAN+rVV10's (most of all Mo85–O87), so the two methods' values are for different conformers."], "run_times": ["r²SCAN+rVV10 relaxation in VASP, after a rough warm-up in PBEsol, 2 runs (84 to 87 atoms): 252 to 861 s each on 32 vCPUs (AMD EPYC).", "r²SCAN+rVV10 force constants and dipole derivatives by finite differences in VASP, after a rough warm-up in PBEsol, 6 runs (84 to 87 atoms): 1,415 to 4,056 s each on 32 vCPUs (AMD EPYC, Intel Xeon).", "r²SCAN+rVV10 forces in two fields along the normal in VASP, after a rough warm-up in PBEsol, 2 runs (84 to 87 atoms): 368 to 619 s each on 32 vCPUs (AMD EPYC).", "rev-vdW-DF2 relaxation in VASP, after a rough warm-up in PBEsol, 2 runs (84 to 87 atoms): 433 to 1,032 s each on 16 vCPUs (AMD EPYC).", "rev-vdW-DF2 force constants and dipole derivatives by finite differences in VASP, after a rough warm-up in PBEsol, 4 runs (84 to 87 atoms): 1,533 to 8,534 s each on 16 vCPUs (AMD EPYC).", "rev-vdW-DF2 forces in two fields along the normal in VASP, after a rough warm-up in PBEsol, 2 runs (84 to 87 atoms): 436 to 811 s each on 16 vCPUs (Intel Xeon).", "PBEsol relaxation in VASP, after a rough warm-up in PBEsol, 3 runs (84 to 87 atoms): 207 to 3,934 s each on 16 vCPUs (AMD EPYC).", "PBEsol force constants and dipole derivatives by finite differences in VASP, after a rough warm-up in PBEsol, 4 runs (84 to 87 atoms): 924 to 4,431 s each on 16 vCPUs (AMD EPYC).", "PBEsol Born charges by perturbation theory in VASP, after a rough warm-up in PBEsol, 2 runs (84 to 87 atoms): 1,031 to 1,656 s each on 16 vCPUs (AMD EPYC).", "PBEsol forces in two fields along the normal in VASP, after a rough warm-up in PBEsol, 2 runs (84 to 87 atoms): 273 to 537 s each on 16 vCPUs (AMD EPYC)."]}